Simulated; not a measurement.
{"formula": "AlMoO(PO4)2", "space_group": "P4/ncc", "property": "refractive index and optical absorption", "method": {"name": "r²SCAN+U by independent particles, moved to HSE06's gap, without excitons, local fields, phonons or spin–orbit coupling", "program": "dft", "known_error": "We have no test on magnets, and in our tests on 54 other crystals with direct gaps over 1.2 eV, it missed the refractive index measured below the gap by 3% on average."}, "notes": ["In a magnet one shift for all transitions is crude, and those within an ion's own shell, which colour many such crystals, are missing.", "The onsets share the error of HSE06's gap. In our one test on a magnet of a 4d or 5d metal HSE06's gap was about 2 eV wider than the measured one, and in 44 magnetic insulators of 3d metals it missed by 0.7 eV on average.", "The remaining notes are on the crystal's structure and ground state.", "The gap in r²SCAN+U may be too narrow, but a U on Mo or W can also open a gap in a crystal that is really a metal.", "r²SCAN+U can choose the wrong magnetic order, or give one to a crystal that really has none.", "A U can give moments to a compound with one d electron that really has none, as it does the metal SrVO₃, and VO₂, whose ions really pair."], "caution": "Some of these results are doubtful; see the notes after them.", "values": {"refractive_index_at_long_wavelengths": 1.74, "electronic_permittivity": 3.04, "refractive_index_at_589_nm": 1.78, "refractive_index_at_589_nm_by_polarisation": {"across c": 1.75, "along c": 1.82}, "birefringence_at_long_wavelengths": 0.066, "birefringence_at_589_nm": 0.069, "abbe_number": 32, "onset_of_direct_absorption_at_1_per_μm_eV": 3.99, "onset_above_band_gap_eV": 0.52, "onset_of_direct_absorption_at_10_per_μm_eV": 4.99, "direct_absorption_at_589_nm_per_μm": 0, "efficiency_of_an_ideal_solar_cell_0.5_μm_thick_by_direct_absorption_percent": 0.5}, "structure": {"origin_choice": 2, "cell": {"a": 8.809, "c": 8.715}, "sites": [["Al", "4b", 0.75, 0.25, 0], ["Mo", "4c", 0.25, 0.25, 0.17], ["P", "8f", 0.0651, 0.9349, 0.25], ["O", "4c", 0.25, 0.25, 0.4783], ["O", "16g", 0.0849, 0.1066, 0.2257], ["O", "16g", 0.1173, 0.6519, 0.6086]], "relaxed_in": "r²SCAN+U (U = 2.7 eV on Mo)", "starting_structure": "a measured one from the Crystallography Open Database"}, "ground_state": {"method": "r²SCAN+U", "program": "dft", "energy_above_hull_meV_per_atom": 0, "magnetic_order": "antiferromagnetic"}, "notes_on_the_results": {"notes": ["Every transition is moved up by 0.35 eV, which makes the least direct gap 3.49 eV, as in HSE06. That is also its band gap, to within 0.02 eV.", "The transition across r²SCAN+U's least direct gap, at X, is weak: its Kane energy 2|p|²/m is 0.01 eV, as a mean over polarisations (0.02 across c and 0.00 along c). Several states lie at each end, and the Kane energy is summed over those at one end. The first transition at that point whose mean Kane energy is 1 eV or more lies 1.56 eV higher.", "Direct absorption that is under 1 per μm, but can still matter in a thick piece, begins at the least direct gap of 3.49 eV.", "Some polarisation reaches 1 per μm at 3.98 eV, but from 4.09 to 4.74 eV none does, and only at 4.83 eV do they all. By axis, it is first reached at 3.98 eV across c and 4.74 eV along c.", "Up to 10 eV, the mean ε₂, smoothed, has peaks of 2.4 at 5.7 eV, 1.5 at 6.4 eV, 2.2 at 7.0 eV and 2.0 at 8.6 eV.", "A weaker band lies below the main absorption, and the onset at 1 per μm may be either's.", "HSE06 can hold up moments and open a false gap in a compound of a 4d or 5d metal that is really a metal, as many ruthenates and molybdates are."]}, "run_times": {"this_property": ["HSE06 single point with band energies, 2 runs (52 atoms, 3×3×3 k-mesh, bands at 2 k-points, spin-polarised): 7.9 to 9.6 min each on 32 vCPUs.", "PBEsol+U single point, 2 runs (52 atoms, 4 k-points, spin-polarised): 37 to 45 s each on 4 vCPUs (Intel Xeon).", "PBEsol+U search for the lowest filling of the orbitals (52 atoms, 4 k-points, spin-polarised, light settings): 54 s on 4 vCPUs (Intel Xeon).", "r²SCAN+U single point with independent-particle optics, 2 runs (52 atoms, 54 k-points, spin-polarised): 2.8 min (1 k-point for the optics, 99 empty bands) and 57 min (168 empty bands) on 16 vCPUs (AMD EPYC).", "Together these used 25 vCPU-hours."]}}